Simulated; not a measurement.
{"formula": "Ta5Se2", "space_group": "I4/mmm", "property": "electron–phonon coupling and superconductivity", "method": {"name": "Harmonic phonons and their coupling to the electrons by linear response in PBEsol, with spin–orbit coupling, and then the isotropic Eliashberg equations, with an assumed μ* of 0.13, the conventional value (arXiv:cond-mat/9604124), which we take at the phonons' root mean square energy", "program": "dft", "known_error": "In our tests on 11 heavy superconductors it gave 0.4 to 3.4 times the measured transition temperatures, and typically 0.8 times."}, "notes": ["The mesh of phonons stands for a supercell 17 Å wide. The electrons' smearing of 0.4 eV, with which the phonons were calculated, can hide a weak charge-density wave. For the sums over the Fermi surface, the phonons and their coupling were interpolated onto a much denser mesh.", "Our own script gets the gap at 0 K, which is Δ and not 2Δ, from the isotropic transition by Mitrović's fit, the coherence length from that gap, and the penetration depth from λ and the plasma energy, as means over directions for a crystal without defects.", "It's in PBEsol since we don't run r²SCAN's linear response with spin–orbit coupling."], "caution": "Some of these results are doubtful; see the notes after them.", "structure": {"cell": {"a": 3.353, "c": 23.38}, "sites": [["Ta", "2a", 0, 0, 0], ["Ta", "4e", 0, 0, 0.1377], ["Ta", "4e", 0, 0, 0.4317], ["Se", "4e", 0, 0, 0.3098]], "relaxed_in": "r²SCAN+rVV10", "starting_structure": "a calculated one, made by putting other elements into a structure from the Materials Project or the Crystallography Open Database and relaxing it with the learned potential PET-OMat"}, "values": {"electron_phonon_coupling_lambda": 0.52, "lambda_by_the_element_that_moves": {"Ta": 0.41, "Se": 0.11}, "three_lowest_branches_share_of_lambda_percent": 27, "most_strongly_coupled_share_of_the_zone_that_gives_half_of_lambda_percent": 28, "superconducting_temperature_K": 1.2, "superconducting_temperature_at_other_mu_star_K": {"0.10": 1.9, "0.16": 0.62}, "superconducting_temperature_anisotropic_K": 1.5, "superconducting_temperature_by_mcmillans_formula_K": 1.3, "superconducting_temperature_by_allen_and_dynes_formula_K": 1.4, "superconducting_gap_meV": 0.18, "gap_spread_percent": 110, "london_penetration_depth_nm": 69, "coherence_length_nm": 300, "sommerfeld_coefficient_with_phonon_enhancement_mJ_per_K2_per_mol_of_formula_units": 15, "states_of_both_spins_at_fermi_level_per_eV_per_atom": 0.6, "plasma_energy_eV": 3.6, "root_mean_square_fermi_speed_1e6_m_per_s": 0.39, "coupling_weighted_logarithmic_mean_phonon_energy_meV": 12, "coupling_weighted_root_mean_square_phonon_energy_meV": 15, "lambda_times_mean_square_phonon_energy_meV2": 120, "phonon_energy_below_which_half_of_lambda_lies_meV": 13, "highest_phonon_energy_meV": 27}, "ground_state": {"method": "r²SCAN+rVV10", "program": "dft", "energy_above_hull_meV_per_atom": 0, "magnetic_order": "none"}, "notes_on_the_results": {"notes": ["The values aren't for the structure given, but for the one to which it relaxes again in PBEsol without dispersion forces or spin–orbit coupling, where its volume is 2.1% smaller.", "The anisotropic transition temperature is from equations that let the gap vary over the Fermi surface, and follow the density of states away from the Fermi level. At a quarter of that temperature, the middle 90% of the states at the Fermi level have gaps of 0.07 to 0.29 meV, a spread of 107% of their mean.", "With an eighth of the points on the mesh for the Fermi surface, λ comes out 2% lower, and the transition 0.1 K lower. The full mesh's density of states is within 3% of the converged one. The phonons' own mesh wasn't refined. The phonons were calculated directly at none of the wavevectors that would double the primitive cell, so an instability there could be missed."]}, "run_times": {"this_property": ["PBEsol single point (7 atoms, 81 k-points): 3 s on 4 vCPUs (Intel Xeon 6975P-C).", "PBEsol relaxation, 2 runs (7 atoms, 7 steps): 14 s (288 k-points) and 14 s (675 k-points) on 4 vCPUs.", "PBEsol+SOC DFPT electron–phonon coupling with its ground state, Boltzmann resistivity and Eliashberg equations (7 atoms, 200 k-points, 25-point q-mesh, 5,400-point fine k- and q-mesh): 62 min on 60 vCPUs (Intel Xeon).", "Together these used 62 vCPU-hours."]}}